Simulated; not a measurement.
{"what": "Modifying a surface, as before an etch: added Br, on bare 4H-SiC(11-20)", "coverage": "20 Br atoms in the cell, which is 18.6 per nm², or 10 for each (1×1) cell of the unreconstructed face", "series": "The coverage changes, through 2, 4, 8, 12, 16 and 20 in the cell.", "method": "Plane-wave PAW DFT in our DFT code, with a smooth cutoff centred on 570 eV, a Γ-centred 3×3 mesh, a dipole correction, and Gaussian smearing of 0.02 eV, extrapolated to zero. Slabs and gases were relaxed in r²SCAN+rVV10. RPBE, rev-vdW-DF2 and HSE06 are single points on the r²SCAN+rVV10 structures and lattice, and of those only rev-vdW-DF2 has dispersion. The cell keeps the untreated lattice, so a modified layer can be strained. Energies have no zero-point, thermal or spin–orbit terms, and none is a barrier. Each slab's energy had a search for lower electronic states, spin-polarised ones included (a lighter one in HSE06). Each gas is the lowest of a few shapes, in each functional's own lowest spin, which needn't be the measured ground state.", "starting_surface": "C₅₆Si₅₆, over 107.2 Å². The slab was cut from the bulk crystal, with 7 atomic layers and a bare, relaxed back. The lowest 3 are held. The best arrangements from annealing with the learned potential PET-MAD-S were at most 0.01 eV lower in DFT.", "search": "Basin hopping with short anneals, on the learned potentials PET-MAD-XS and PET-MAD-S (1.6), which have no spin, tried 13,552 structures, with the added atoms on the surface, in its bonds and beneath it. From the lowest, 400 more were tried on another learned potential. In at least one round the lowest there didn't count, as part of its layer had come off or stood too high. The lowest structures at a neighbouring coverage (after a further search) and with other added elements were also tried here, first on a learned potential. The surface's own atoms could move, but none was added or lost. A structure didn't count if a molecule had come off, if two like added atoms had bonded, if one lay among the held atoms, or if it stood over 6 Å above the starting top. As that limit had refused lower structures here, a last search of 3,268 more, and then on the other potential, allowed 9 Å. DFT calculated 28 of them and relaxed 16, with PET-MAD-S choosing the optimiser's steps. DFT ranked them without spin, apart from the few that had a search for lower states, and then tried 6 of the others again with spin. The lowest in this cell needn't be the real surface's form, nor one that it can reach.", "known_errors": "This kind's check against measurements passed for structures, and missed for energies and levels. In r²SCAN+rVV10, 25 bond lengths of adatoms on metals, Si and Ge were off by a mean 1.3% (0.03 Å), and the commonest site was right in all 30 layers, though for I on Ni(100) the lowest structure was a rebuilt one, and not the measured overlayer. It overbound H, O, Cl and I on metals by a mean 12% of the bond to the free atom (0.41 eV in 14 cases, against a mark of 8%), and by 28% in the four with a halogen. On those 14, rev-vdW-DF2 erred by 12% and RPBE by 5%. They take the lowest calculated coverage, which can be below the measured one. In r²SCAN+rVV10, eight changes of a work function, ionisation energy or electron affinity were off by a mean 38% (0.51 eV, against a mark of 25%), and 11 of 12 measured signs were right. The largest error was 87% (2.6 eV), for O on diamond, where the search found a rebuilt layer that the real surface needn't have. No binding energy was checked on a semiconductor. Against nine measured enthalpies of reactions among main-group gases, the bare electronic energies were off by a mean 2% (0.16 eV) in r²SCAN+rVV10, 8% in RPBE, 5% in rev-vdW-DF2 and 2% in HSE06. Against four of tungsten's fluorides, which also lack spin–orbit coupling, r²SCAN+rVV10 overbound by a mean 7% (0.9 eV). Removal energies haven't been checked against measurements, and aren't etch rates. They can jump by several eV between coverages, with how well the hole heals. Of about 1,600 whose remaining atoms another calculation also reached, a fifth were over 10% lower with the rest in its lowest known form. RPBE's removal energies can be far below the others'. In one test each on Si, TiN and HfO₂, relaxing the slabs in RPBE at its own volume raised them by 1, 5 and 19% (up to 0.65 eV), which closed under a fifth of that difference. A second search, twice as hard and from another seed, ended over 0.05 eV a cell above or below the first in 3 of 78 plain overlayers, and in 33 of 76 rebuilt layers. Those 33 differed by a median 3% of the mean reaction energy (0.04 eV), and four by over 10%. On the same structures and one k-point, VASP differed from our DFT code by a mean 0.7% in both 173 reaction energies (0.01 eV) and 100 removal energies (0.03 eV). Lower structures can still have been missed. A rebuilt layer's shift of levels depends on the structure that its search ended in, which all the methods share. In 76 such layers a second search moved it by a mean 22% (0.24 eV) in r²SCAN+rVV10, and by up to 2 eV, with a change of sign. It moved 78 plain overlayers' shifts by a mean 4%, and seven of those by 0.05 to 0.5 eV.", "lowest_structure_in_r²SCAN+rVV10": "Back bonds broken in the cell: 15. Added atoms that lie beneath a neighbour: 2. Atoms other than H, N, O, S and halogens that lie over 1.2 Å from the starting places that they best match: 5 C (up to 7.1 Å; 4 lifted by over 1.5 Å, and at most 4.6) and 3 Si (up to 7.0 Å; 3 lifted by over 1.5 Å, and at most 6.2). With so many moved, another matching of the atoms could give far fewer broken and new bonds. New bonds among the surface's own atoms: 4 C–C and 2 C–Si.", "reaction_energies_eV (negative is downhill)": [{"reaction": "1/2 Br₂(g) → Br(surface)", "mean_from_the_starting_surface": {"r²SCAN+rVV10": -1.11, "RPBE": -0.63, "rev-vdW-DF2": -1.01, "HSE06": -0.86}, "methods_on_its_sign": "they agree", "mean_from_16_to_20_in_the_cell": {"r²SCAN+rVV10": -0.3, "RPBE": -0.14, "rev-vdW-DF2": -0.34, "HSE06": -0.13}}, {"reaction": "Br(g) → Br(surface)", "mean_from_the_starting_surface": {"r²SCAN+rVV10": -2.28, "RPBE": -1.75, "rev-vdW-DF2": -2.25, "HSE06": -2.0}, "methods_on_its_sign": "they agree"}, {"reaction": "HBr(g) → Br(surface) + 1/2 H₂(g)", "mean_from_the_starting_surface": {"r²SCAN+rVV10": -0.59, "RPBE": -0.15, "rev-vdW-DF2": -0.57, "HSE06": -0.32}, "methods_on_its_sign": "they agree"}], "taking_off_an_atom": {"about": "The energy to take one atom of the surface into the gas, alone or with ligands from within 5 Å. PET-MAD-S ranked up to 12 unlike atoms that have enough within that reach, mostly with only their own and the nearest others, and DFT relaxed what the easiest of those left behind. That had no further search, so each value is an upper bound on its reaction's energy in this cell. A lone atom was taken from a modified site. Bonds and moves are net changes, since a like atom can drop into the hole. Only these products were tried.", "from_this_surface": [{"leaves_as": "SiBr₃(g)", "its_unpaired_electrons_in_r²SCAN+rVV10": 1, "energy_eV": {"r²SCAN+rVV10": 2.72, "RPBE": 1.03, "rev-vdW-DF2": 2.73, "HSE06": 1.95}, "methods_on_the_sign": "they agree", "bonds_cut": {"C–Si": 1}, "its_ligands": "It had 3 of its 3 ligands already.", "atoms_tried": 3, "largest_move_of_the_rest_Å": 2.43, "with_the_rest_in_its_lowest_known_form": {"about": "Another calculation reached a lower structure of the remaining atoms, by taking SiBr₃ off the surface with added Br (20 in the cell), in another structure of that surface. Getting there from this one may take several hops, which weren't calculated.", "energy_eV": {"r²SCAN+rVV10": 1.97, "RPBE": 1.97, "rev-vdW-DF2": 2.09, "HSE06": 2.02}}}, {"leaves_as": "SiBr₄(g)", "its_unpaired_electrons_in_r²SCAN+rVV10": 0, "energy_eV": {"r²SCAN+rVV10": -0.29, "RPBE": -2.09, "rev-vdW-DF2": -0.17, "HSE06": -1.39}, "methods_on_the_sign": "they agree", "bonds_cut": {"C–Si": 1, "C–Br": 1}, "its_ligands": "It had 3 of its 4 ligands, and took 1 from other atoms.", "atoms_tried": 3, "largest_move_of_the_rest_Å": 2.63}, {"leaves_as": "CBr₄(g)", "its_unpaired_electrons_in_r²SCAN+rVV10": 0, "energy_eV": {"r²SCAN+rVV10": 5.93, "RPBE": 3.48, "rev-vdW-DF2": 5.24, "HSE06": 4.74}, "methods_on_the_sign": "they agree", "bonds_cut": {"C–Si": 1, "C–C": 1, "Si–Br": 3}, "net_bonds_gained_by_the_rest": {"C–Si": 1, "Si–Br": 1}, "its_ligands": "It had 1 of its 4 ligands, and took 3 from other atoms.", "atoms_tried": 3, "largest_move_of_the_rest_Å": 1.79}], "from_the_starting_surface": [{"leaves_as": "Si(g)", "its_unpaired_electrons_in_r²SCAN+rVV10": 2, "energy_eV": {"r²SCAN+rVV10": 7.31, "RPBE": 6.17, "rev-vdW-DF2": 6.78, "HSE06": 7.17}, "methods_on_the_sign": "they agree", "bonds_cut": {"C–Si": 3}, "net_bonds_gained_by_the_rest": {"C–C": 2, "C–Si": -2}, "atoms_tried": 3, "largest_move_of_the_rest_Å": 2.42, "with_the_rest_in_its_lowest_known_form": {"about": "Another calculation reached a lower structure of the remaining atoms, by taking SiS off the surface with added S (1 in the cell). Getting there from this one may take several hops, which weren't calculated.", "energy_eV": {"r²SCAN+rVV10": 7.08, "RPBE": 5.91, "rev-vdW-DF2": 6.54, "HSE06": 6.98}}}]}, "the_modified_layer": {"about": "All in r²SCAN+rVV10, as means over each group. For the surface's own atoms, two numbers are the values before and after the modification. Bonds are judged by distance. A back bond joins two of the starting surface's atoms, other than H and terminal groups, and counts as broken once it's 25% longer or another atom has gone into it. ICOHP (more negative for a stronger covalent bond, and not a bond energy) and the bond order ICOBI come from our DFT code's own, still provisional projection, and compare only between bonds of the same elements. Bader's charges are left out where their basins are in doubt. Löwdin's depend on the projection, and show only trends.", "added_atoms": [{"atoms": "11 Br, bonded to 1 Si", "height_over_those_Å": 1.33, "Bader_charge_e": -0.68, "Löwdin_charge_e": -0.15, "Br–Si": {"length_Å": 2.222, "range_Å": [2.19, 2.26], "ICOHP_eV": -6.54, "ICOBI": 0.9}}, {"atoms": "3 Br, bonded to 1 C", "height_over_those_Å": 0.7, "Bader_charge_e": -0.1, "Löwdin_charge_e": 0.07, "Br–C": {"length_Å": 1.979, "range_Å": [1.95, 2.02], "ICOHP_eV": -5.99, "ICOBI": 0.9}}, {"atoms": "3 Br, bonded to 2 Si", "height_over_those_Å": 1.11, "Bader_charge_e": -0.71, "Löwdin_charge_e": 0.1, "Br–Si": {"length_Å": 2.323, "range_Å": [2.26, 2.44], "ICOHP_eV": -4.85, "ICOBI": 0.63}}, {"atoms": "2 Br, bonded to 1 Si, with at least one of those over 0.6 Å above it", "height_over_those_Å": -1.09, "Bader_charge_e": -0.68, "Löwdin_charge_e": -0.14, "Br–Si": {"length_Å": 2.197, "ICOHP_eV": -6.79, "ICOBI": 0.94}}, {"atoms": "1 Br, bonded to 1 C and 1 Si", "height_over_those_Å": 1.36, "Bader_charge_e": -0.09, "Löwdin_charge_e": 0.26, "Br–C": {"length_Å": 1.936, "ICOHP_eV": -6.32, "ICOBI": 0.89}, "Br–Si": {"length_Å": 2.682, "ICOHP_eV": -1.74, "ICOBI": 0.25}}], "lowest_and_highest_added_atom_over_the_starting_top_Å": [0.29, 7.77], "mean_distance_to_the_nearest_like_added_atom_Å": {"Br": 3.31}, "the_surface's_atoms": [{"atoms": "2 C, bonded to 1 Br of the added atoms", "rise_Å": -0.03, "Bader_charge_e": [-2.76, -2.0], "change_of_Löwdin_charge_e": 0.26, "back_bonds_an_atom": {"before": 3.0, "kept": 3.0}, "kept_back_bonds": {"to": "Si", "length_Å": [1.793, 1.917], "ICOHP_eV": [-8.61, -6.8], "ICOBI": [1.032, 0.795]}}, {"atoms": "2 lifted C, bonded to 1 Br of the added atoms", "rise_Å": 3.52, "Bader_charge_e": [-2.76, -0.97], "change_of_Löwdin_charge_e": 0.64, "back_bonds_an_atom": {"before": 3.0, "kept": 0.5, "broken": 2.5, "new": {"C": 1.0, "Si": 1.0}}, "kept_back_bonds": {"to": "Si", "length_Å": [1.772, 1.905], "ICOHP_eV": [-8.88, -7.07], "ICOBI": [1.057, 0.824]}}, {"atoms": "7 Si, bonded to 1 Br of the added atoms", "rise_Å": -0.02, "Bader_charge_e": [2.84, 2.67], "change_of_Löwdin_charge_e": -0.14, "back_bonds_an_atom": {"before": 3.6, "kept": 2.9, "broken": 0.7, "new": {"Si": 0.1}}, "kept_back_bonds": {"to": "C", "length_Å": [1.849, 1.866], "ICOHP_eV": [-7.64, -7.32], "ICOBI": [0.895, 0.856]}}, {"atoms": "2 Si, bonded to 2 Br of the added atoms", "rise_Å": 0.48, "Bader_charge_e": [2.75, 2.74], "change_of_Löwdin_charge_e": -0.2, "back_bonds_an_atom": {"before": 3.0, "kept": 2.5, "broken": 0.5}, "kept_back_bonds": {"to": "C", "length_Å": [1.801, 1.894], "ICOHP_eV": [-8.35, -7.3], "ICOBI": [0.994, 0.854]}}, {"atoms": "3 lifted Si, bonded to 3 Br of the added atoms", "rise_Å": 5.21, "Bader_charge_e": [2.75, 2.73], "change_of_Löwdin_charge_e": -0.25, "back_bonds_an_atom": {"before": 3.0, "kept": 0.3, "broken": 2.7, "new": {"C": 0.7}}, "kept_back_bonds": {"to": "C", "length_Å": [1.772, 1.905], "ICOHP_eV": [-8.88, -7.07], "ICOBI": [1.057, 0.824]}}], "broken_back_bonds_in_the_cell": 15}, "levels_eV": {"about": "The edges are the highest filled and lowest empty levels on the mesh, from the vacuum over the top face. The whole slab's are often states of its untreated back, so the upper half's take only levels with a third or more of their weight above about the starting slab's middle, and can jump by 1 eV or more as a level crosses that share. They are a thin slab's, which may be surface states, and aren't the bulk's ionisation energy or electron affinity.", "edges": {"r²SCAN+rVV10": {"before": {"whole_slab": [-5.64, -4.63], "upper_half": [-5.64, -4.63]}, "after": {"whole_slab": [-5.01, -4.11], "upper_half": [-5.01, -3.59]}}, "HSE06": {"before": {"whole_slab": [-5.95, -4.39], "upper_half": [-5.95, -4.39]}, "after": {"whole_slab": [-5.38, -3.93], "upper_half": [-5.38, -3.32]}}}, "rise_of_the_vacuum_level_over_the_held_atoms'_potential": {"r²SCAN+rVV10": -0.36, "RPBE": -0.35, "rev-vdW-DF2": -0.42, "HSE06": -0.3}}, "other_structures": {"others_that_r²SCAN+rVV10_relaxed_to_within_0.01_to_0.2_eV_a_cell": 0, "some_with_other_sites_or_bonds (which needn't be the next lowest)": [{"r²SCAN+rVV10_energy_above_this_one_eV_a_cell": 2.15, "added_atoms": "13 Br bonded to 1 Si; 3 Br bonded to 1 C; 3 Br bonded to 2 Si; 1 Br bonded to 1 Si, with at least one of those over 0.6 Å above it. Broken bonds of the surface's own: 14. New ones: 6."}, {"r²SCAN+rVV10_energy_above_this_one_eV_a_cell": 4.41, "added_atoms": "16 Br bonded to 1 Si; 2 Br bonded to 2 Si; 1 Br bonded to 1 C; 1 Br bonded to 3 Si. Broken bonds of the surface's own: 16. New ones: 4."}]}, "structure": {"about": "Relaxed in r²SCAN+rVV10, in Cartesian Å, and without its 64 deepest atoms.", "cell": [[10.652, 0.0, 0.0], [0.0, 10.068, 0.0], [0.0, 0.0, 29.0]], "added": ["Br 3.85 9.99 19.06", "Br 5.67 3.10 18.44", "Br 7.05 9.11 17.76", "Br 8.82 5.70 16.48", "Br 0.05 8.67 16.37", "Br 4.10 7.74 16.34", "Br 8.05 2.03 15.99", "Br 2.96 1.51 15.98", "Br 1.23 5.39 15.16", "Br 5.32 4.16 15.06", "Br 7.45 7.58 14.22", "Br 1.96 8.24 13.57", "Br 0.62 1.02 13.14", "Br 9.29 3.66 12.93", "Br 4.73 7.23 12.79", "Br 7.95 0.52 12.69", "Br 5.44 3.11 11.74", "Br 1.72 5.39 11.73", "Br 3.36 0.71 11.61", "Br 7.14 5.57 11.58"], "others": ["Si 4.97 9.54 17.22", "Si 5.93 2.49 16.35", "C 4.90 0.92 15.94", "Si 10.21 6.87 15.18", "C 5.19 0.53 14.59", "C 9.30 7.43 13.60", "C 5.38 0.28 13.41", "C 9.35 7.80 12.29", "Si 5.57 10.04 11.58", "Si 1.60 7.65 11.45", "Si 7.54 7.78 11.37", "C 5.62 8.18 11.34", "C 10.46 8.17 11.32", "Si 10.60 10.07 11.23", "C 8.98 0.82 11.08", "Si 9.40 2.69 10.92", "C 2.65 8.14 9.92", "C 6.22 0.63 9.87", "Si 4.50 7.46 9.79", "Si 6.29 2.52 9.74", "C 0.85 0.59 9.71", "C 2.54 3.13 9.69", "C 8.06 8.24 9.68", "C 8.06 3.19 9.68", "Si 0.83 2.53 9.67", "Si 8.01 0.05 9.66", "C 4.38 5.69 9.65", "Si 2.55 9.99 9.63", "Si 9.78 7.50 9.63", "C 9.77 5.70 9.60", "Si 2.79 4.89 9.59", "Si 8.15 5.02 9.53", "Si 3.50 2.51 8.28", "Si 5.32 10.05 8.26", "C 5.32 3.13 8.25", "Si 5.30 5.04 8.24", "C 5.33 8.19 8.24", "C 3.54 0.59 8.23", "Si 1.80 7.50 8.22", "Si 7.10 7.56 8.20", "C 1.77 5.65 8.20", "C 7.08 5.67 8.18", "Si 0.00 5.03 8.18", "C 0.04 8.19 8.16", "Si 10.64 10.05 8.14", "C 8.87 0.64 8.14", "C 10.63 3.14 8.10", "Si 8.88 2.53 8.09"]}, "run_times": ["r²SCAN+rVV10 relaxation of the starting surface in our DFT code, with other functionals' single points (112 atoms): 855 s on 16 vCPUs (Intel Xeon).", "r²SCAN+rVV10 relaxations of a gas in our DFT code, with other functionals' single points, 8 runs (1 to 5 atoms): 29 to 625 s each on 8 vCPUs (AMD EPYC, Intel Xeon).", "relaxations with the treatment undone, on the learned potential PET-MAD-S (1.6): 41 s on 16 vCPUs (AMD EPYC 9755).", "r²SCAN+rVV10 relaxations of the surfaces that products leave behind, in our DFT code, with other functionals' single points, 2 runs (111 to 127 atoms): 4,092 to 6,399 s each on 16 vCPUs (Intel Xeon, Intel Xeon 6975P-C).", "HSE06 single points in our DFT code, from r²SCAN+rVV10's states, 2 runs (112 to 132 atoms): 55 to 124 s each on one H100.", "basin hopping on the learned potentials PET-MAD-XS and PET-MAD-S (1.6), 5 runs (132 atoms): 1,794 to 2,779 s each on 16 vCPUs (AMD EPYC, Intel Xeon).", "random changes to structures, with no calculation, 4 runs: 5 to 11 s each on 4 vCPUs (AMD EPYC, Intel Xeon).", "relaxations with a learned potential, and not DFT, 7 runs (132 atoms): 2 to 19 s each on one shared H100.", "r²SCAN+rVV10 relaxations of a coverage's candidates in our DFT code, with other functionals' single points, 4 runs (132 atoms): 1,819 to 7,236 s each on 16 vCPUs (AMD EPYC 9755, Intel Xeon 6975P-C)."]}